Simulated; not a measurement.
{"formula": "LiSr3IrO6", "space_group": "C2/c", "property": "pair of antisites", "of": {"defect": "Li and Sr on each other's sites", "charge": 0}, "method": {"name": "r²SCAN supercell, relaxed in a fixed cell", "program": "dft", "known_error": "It wasn't checked against measurement; in our tests larger cells changed it by up to 0.52 eV, and may change it by more where the two atoms aren't neighbours or leave their sites."}, "notes": ["Two nearby atoms of unlike elements, from among Ir, Li and Sr, were exchanged in an antiferromagnetic supercell of 88 atoms that repeats every 11.1 Å, and all atoms were relaxed in the fixed cell.", "Only the neutral defect was calculated, though in a crystal with a gap a charged one may cost less.", "An element's sites are numbered in the order in which the structure lists them.", "The values leave out spin–orbit coupling.", "The remaining notes are on the crystal's structure and ground state.", "The magnetic orders were compared without spin–orbit coupling, which is strong on Ir, and can change which is lowest.", "r²SCAN can choose the wrong magnetic order, or give one to a crystal that really has none."], "caution": "The crystal's structure or ground state is in some doubt; see the notes after the results.", "structure": {"cell": {"a": 9.163, "b": 9.646, "c": 6.757, "beta": 92.5}, "sites": [["Li", "4e", 0, 0.7391, 0.25], ["Sr", "4e", 0, 0.3924, 0.25], ["Sr", "8f", 0.1842, 0.0713, 0.3934], ["Ir", "4c", 0.25, 0.25, 0], ["O", "8f", 0.0721, 0.1524, 0.0553], ["O", "8f", 0.1297, 0.4138, 0.9137], ["O", "8f", 0.2264, 0.1843, 0.7184]], "relaxed_in": "r²SCAN", "starting_structure": "a calculated one from the Materials Project"}, "values": {"energy_to_exchange_two_nearby_atoms_eV": 1.98}, "ground_state": {"method": "r²SCAN", "program": "dft", "energy_above_hull_meV_per_atom": 0, "magnetic_order": "antiferromagnetic"}, "notes_on_the_results": {"notes": ["The cheapest pair is Li–Sr2 (3.49 Å), whose exchange takes 1.98 eV.", "The mean distance to the atoms that were nearest to each site goes from 2.26 to 2.40 Å with Sr on Li's site (6 O) and from 2.60 to 2.70 Å with Li on Sr2's site (7 O, which end at 1.98 to 3.71 Å). Those atoms are each site's nearest before the swap, and needn't be so afterwards. The distances that shorten by 0.4 Å or more, to under 3.6 Å, are 1 Li–Sr from 3.65 to 3.07 Å, 2 Li–O from 2.49 to 1.98 Å, 1 Li–Sr from 3.97 to 3.34 Å, 1 Li–Li from 3.51 to 2.82 Å and 1 Li–O from 2.65 to 2.15 Å. One Li atom moves by 0.8 Å.", "The crystal's gap in r²SCAN is 0.37 eV, and the swap leaves no level deep in it, and no free electrons or holes.", "A learned potential (PET-OMat) gave DFT its first guesses, and found no other low minimum by pushing the atoms around this pair, leaving aside any in which it goes back. Also relaxed: Li–Sr1 (3.61 Å), at the same energy; Li–Sr2 (3.73 Å), 0.02 eV higher; Li–Sr1 (3.34 Å) from its first guess, 0.09 eV higher; Li–Sr2 (3.51 Å), 0.14 eV higher; Li–Sr1 (3.34 Å) from a pushed guess, 0.14 eV higher. Further pairs were relaxed only with that potential, which puts Ir–Li (2.79 Å), Ir–Sr2 (3.23 Å), Ir–Sr1 (3.21 Å) and Ir–Sr2 (3.25 Å) higher, though it can misrank them.", "The remaining notes are on the crystal's structure and ground state.", "The crystal's relaxation began in space group R-3c with 22 atoms in the primitive cell, and didn't keep that symmetry.", "Against the structure on which the magnetic orders were first compared, the lowest one's relaxation strains the crystal by up to 1.3% and shifts atoms by up to 0.11 Å.", "The ground state's band edges weren't searched for again with spin–orbit coupling, so its gap with that may be too wide.", "Without a U, the gap in r²SCAN of a compound with moments on an open d shell can be several times too narrow.", "By the formula's charges, its Ir has four 5d electrons, and in an octahedron spin–orbit coupling usually leaves such an ion with no moment (J = 0). So the real crystal may well have no moments on Ir, and no order of them. In our tests K₂OsBr₆ and Ba₂YIrO₆ kept their moments even with the coupling, though both are really non-magnetic (Warzanowski et al., doi:10.1103/PhysRevB.108.125120, 2023; and Hammerath et al., arXiv:1707.06027, 2017)."]}, "run_times": {"this_property": ["The learned potential PET-OMat, relaxations of a supercell with an antisite pair (88 atoms, 9 defect positions): 1.8 min on 16 vCPUs (AMD EPYC).", "r²SCAN relaxation in a fixed cell, 8 runs (88 atoms, 8 k-points, spin-polarised): from 74 s (5 steps) to 2.9 min (14 steps) on 16 vCPUs, summing to 18 min.", "r²SCAN single point, 12 runs (spin-polarised): from 12 s (44 atoms, 16 k-points) to 5.8 min (88 atoms, 36 k-points) on 16 vCPUs (AMD EPYC), summing to 31 min.", "Together these used 14 vCPU-hours.", "Its runs, timed or not, include those on the perfect crystal."]}}